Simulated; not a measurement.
{"formula": "YSc2N3", "space_group": "P-3m1", "property": "elastic stiffness", "method": {"name": "r²SCAN, from the stresses under strains of about 1% with the atoms relaxed, at 0 K", "program": "dft", "known_error": "In our tests of r²SCAN on semiconductors and insulators without moments, the bulk modulus was typically 6% from the measured one (167 crystals), and the shear modulus 4%, mostly too high (57)."}, "notes": ["The constants are the independent ones, in Voigt's notation, with x along a and y in the plane of a and b.", "The first three moduli are a polycrystal's, as Hill's means of Reuss's and Voigt's bounds, and they give the sound speeds and the Debye temperature. The hydrostatic bulk modulus is a single crystal's, in the limit of zero pressure. The minimum conductivity is Cahill's estimate of what vibrations alone would carry in the same solid fully disordered, at high temperature, and isn't the crystal's.", "An elastically stable crystal can still have unstable vibrations."], "caution": "The crystal's structure or ground state is in some doubt; see the notes after the results.", "structure": {"cell": {"a": 3.278, "c": 8.029}, "sites": [["Y", "1a", 0, 0, 0], ["Sc", "2d", "1/3", "2/3", 0.3404], ["N", "1b", 0, 0, 0.5], ["N", "2d", "1/3", "2/3", 0.8198]], "relaxed_in": "r²SCAN", "starting_structure": "a calculated one from the Open Quantum Materials Database"}, "values": {"bulk_modulus_GPa": 195, "shear_modulus_GPa": 147, "young_modulus_GPa": 353, "poisson_ratio": 0.2, "elastically_stable": true, "elastic_constants_GPa": {"C11": 390, "C12": 100, "C13": 90.2, "C33": 411, "C44": 146, "C14": -12.3}, "density_g_per_cm3": 4.91, "hydrostatic_bulk_modulus_GPa": 195, "bulk_modulus_bounds_GPa": [195, 195], "shear_modulus_bounds_GPa": [147, 148], "universal_anisotropy_index": 0.03, "bulk_over_shear_modulus": 1.32, "young_moduli_along_x_y_z_GPa": [351, 351, 378], "linear_compressibilities_along_x_y_z_per_TPa": [1.73, 1.73, 1.67], "longitudinal_sound_speed_km_per_s": 8.93, "transverse_sound_speed_km_per_s": 5.48, "mean_sound_speed_km_per_s": 6.05, "debye_temperature_K": 777, "minimum_lattice_thermal_conductivity_W_per_m_K": 2.1}, "ground_state": {"method": "r²SCAN", "program": "dft", "energy_above_hull_meV_per_atom": 54, "magnetic_order": "none"}, "notes_on_the_results": {"notes": ["The remaining notes are on the crystal's structure and ground state.", "In r²SCAN, a gap as narrow as this crystal's is often half the real one, or less."]}, "run_times": {"this_property": ["r²SCAN relaxation in a fixed cell for the elastic constants, 4 runs (6 atoms, 3,969 k-points): from 58 s (4 steps) to 72 s (5 steps) on 16 vCPUs (AMD EPYC), summing to 4.5 min."]}}